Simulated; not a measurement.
{"formula": "CaV3(P2O7)2", "space_group": "P2_1/c", "property": "relaxed structure and formation energy", "method": {"name": "r²SCAN+U (U = 1 eV on V)", "program": "dft", "known_error": "On oxides and halides with a U in our tests, it missed measured formation enthalpies by 0.03 eV per atom and volumes by 1% on average. Its competing phases and elements may have used any of our builds. Put on one zero, their energies agreed within 0.13 meV per atom in nine of ten, but about one magnetic run in fifty ended in another state."}, "notes": ["A learned potential took the relaxation's first steps, and DFT finished it. No distortion of lower symmetry was looked for, except any that an order of spins or orbitals brings, so the crystal may be unstable against one.", "The hull is built from a list of measured and predicted phases of these elements, in the same method. Most of those were relaxed by a learned potential and then loosely by DFT, which in a few left the potential's cell as it was.", "The energies of the metals with a U, and of O₂, F₂ and Cl₂, each have a shift that is fitted to measured formation enthalpies.", "A label such as V1 counts that element's sites, in the structure's order.", "The formation energy is relative to fcc Ca, V's fitted energy, black P (measured enthalpies usually start from red P or else from white P, which lies higher) and O₂'s fitted energy.", "Our list of phases has no other structure of this formula, so none was compared.", "The relaxed crystal is itself among the listed phases, one from the Materials Project.", "Its gap is called direct or indirect in the zone of the magnetic cell, which is twice as large as the crystal's primitive cell and folds its bands.", "In our tests on oxides, the gap in r²SCAN with a U missed measured ones by 0.5 eV on average, and was about as often too wide as too narrow.", "r²SCAN+U can choose the wrong magnetic order, or give one to a crystal that really has none."], "structure": {"cell": {"a": 7.47, "b": 7.665, "c": 9.549, "beta": 111.51}, "sites": [["Ca", "2a", 0, 0, 0], ["V", "2b", 0.5, 0, 0], ["V", "4e", 0.3155, 0.1311, 0.4753], ["P", "4e", 0.0956, 0.0662, 0.7045], ["P", "4e", 0.3716, 0.7056, 0.1885], ["O", "4e", 0.1052, 0.5267, 0.802], ["O", "4e", 0.1192, 0.1949, 0.5923], ["O", "4e", 0.1704, 0.6206, 0.1736], ["O", "4e", 0.2226, 0.1149, 0.8686], ["O", "4e", 0.3206, 0.6225, 0.6052], ["O", "4e", 0.4642, 0.5805, 0.1115], ["O", "4e", 0.4824, 0.7164, 0.357]], "relaxed_in": "r²SCAN+U (U = 1 eV on V)", "before_relaxation": {"source": "a calculated one from the Alexandria database", "space_group": "P2_1/c", "cell": {"a": 7.604, "b": 7.848, "c": 9.613, "beta": 111.6}, "sites": [["Ca", "2a", 0, 0, 0], ["V", "2b", 0.5, 0, 0], ["V", "4e", 0.3113, 0.1281, 0.474], ["P", "4e", 0.099, 0.0641, 0.7068], ["P", "4e", 0.3735, 0.7045, 0.1886], ["O", "4e", 0.0979, 0.522, 0.796], ["O", "4e", 0.1163, 0.1899, 0.5917], ["O", "4e", 0.1758, 0.6194, 0.1773], ["O", "4e", 0.2252, 0.1162, 0.8703], ["O", "4e", 0.3195, 0.6263, 0.6049], ["O", "4e", 0.4635, 0.5817, 0.1097], ["O", "4e", 0.4875, 0.7157, 0.3569]]}}, "values": {"formation_energy_eV_per_atom": -2.636, "energy_above_hull_meV_per_atom": 3, "band_gap_eV": 3.07, "gap_is_direct": true, "least_direct_gap_eV": 3.07, "density_g_per_cm3": 3.53, "volume_Å3_per_atom": 11.56, "magnetic_order": "antiferromagnetic", "kind_of_order_is_decided_in_this_method": true, "net_moment_μB_per_formula_unit": 0.0, "dimensions_of_bonding": 3, "is_polar": false, "nearest_neighbours_Å": {"P–O": 1.51, "V–O": 2.11, "Ca–O": 2.42}, "neighbours": {"Ca": "8 O at 2.42 to 2.70 Å", "V1 and V2": "6 O at 2.11 to 2.20 Å [VO₆ octahedron, angles 78 to 100°]", "P1 and P2": "4 O at 1.51 to 1.60 Å", "O1, O2 and O5": "1 P at 1.51 Å, 1 V at 2.16 to 2.20 Å (P–O–V 119 to 125°) and 1 Ca at 2.42 to 2.70 Å", "O3": "2 P at 1.60 Å (137° apart)", "O4": "1 P at 1.55 Å, 2 V at 2.18 and 2.19 Å and 1 Ca at 2.58 Å", "O6 and O7": "1 P at 1.52 Å and 2 V at 2.11 to 2.13 Å"}, "shortest_distances_of_other_pairs_Å": {"V–V": 3.12, "Ca–V": 3.74}, "lowest_mixture_of_other_formulas": [{"formula": "VPO4", "space_group": "Cmcm", "share_of_atoms": 0.436, "formation_energy_eV_per_atom": -2.574, "structure_is_from": "the Materials Project"}, {"formula": "CaV2O(PO4)2", "space_group": "Pnma", "share_of_atoms": 0.382, "formation_energy_eV_per_atom": -2.79, "structure_is_from": "the Materials Project"}, {"formula": "Ca2V(PO4)(P2O7)", "space_group": "P2_1/c", "share_of_atoms": 0.154, "formation_energy_eV_per_atom": -2.915, "structure_is_from": "the Materials Project"}, {"formula": "P", "share_of_atoms": 0.027}], "energy_above_that_mixture_meV_per_atom": 3}, "notes_on_the_results": {"notes": ["Through its 8 O, Ca shares edges with 4 V and 2 P, and corners with 2 V and 4 P. Through its 6 O, V1 shares edges with 2 Ca and 2 V, and corners with 6 P. Through its 6 O, V2 shares edges with 1 Ca and 2 V, and corners with 1 Ca and 6 P. Through its 4 O, P1 shares an edge with 1 Ca, and corners with 1 Ca, 4 V and 1 P (P–O–P 137°). Through its 4 O, P2 shares corners with 1 Ca, 5 V and 1 P (P–O–P 137°).", "Occupations of the d shells' natural orbitals, out of 1 for each spin, with U = 1 eV on V: V1, majority 0.99, 0.98 × 2, 0.14, 0.12 and minority 0.12, 0.11, 0.04 × 2, 0.03; V2, majority 0.99 × 2, 0.98, 0.12 × 2 and minority 0.11 × 2, 0.03 × 3."]}, "run_times": {"relaxation_and_ground_state": ["The learned potential PET-OMat, first guess at the structure, which DFT may not use (44 atoms): 9 s on 4 vCPUs (Intel Xeon).", "r²SCAN+U single point, 26 runs: from 11 s (44 atoms, 3×3×3 k-mesh, spin-polarised, light settings) to 76 s (88 atoms, 40 k-points, spin-polarised) on 16 vCPUs (AMD EPYC), summing to 10 min.", "r²SCAN+U relaxation, 3 runs (spin-polarised): from 33 s (44 atoms, 3×3×3 k-mesh, 7 steps) to 75 s (88 atoms, 12 k-points, 7 steps) on 16 vCPUs (AMD EPYC), summing to 2.4 min.", "r²SCAN+U single point with band energies, 2 runs (88 atoms, 40 k-points, spin-polarised): 3.0 min (bands at 21 k-points) and 4.8 min (bands at 48 k-points) on 16 vCPUs (AMD EPYC).", "Together these used 5.5 vCPU-hours."]}}